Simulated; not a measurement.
{"material": "amorphous SiO₂/largely crystalline HfO₂ with an oxide layer of 50% Ba and 50% In, at 3.6×10¹⁴ cations/cm²", "family": "thinner and thicker dipole layers between amorphous silica and largely crystalline hafnia", "design": {"dopant": "Ba", "codopant": "In", "share": 50, "cations": 4}, "added_cations_1e14_per_cm2": {"Ba": 1.81, "In": 1.81}, "method": "Learned potentials made this structure. NEP89 quenched the two films, and PET-MAD relaxed them, and then, with every mass set to 25 u, melted the middle of the stack at 5000 K, held it at 3200 K for 4.5 ps, cooled it to 1400 K in 9 ps and then to 100 K, and relaxed it. r²SCAN at 500 eV (PAW, Γ point, dipole correction) then relaxed it for up to 12 steps, towards 0.12 eV/Å. Atoms tagged 0 stayed where the potentials put them, and those tagged 2 moved as one body. The undoped stacks' and crystalline oxides' values were calculated beforehand in the DFT code, with the same PAW files. A threshold shift is the vacuum step of a blank, which is the same stack with a layer of HfO₂, less this stack's. The blank's layer has as many cations as this one. What HSE06 adds to the blank is taken from a blank with eight. No cell was tested for whether bonds still join the silica to the hafnia.", "check_against_measurements": "At this dose the method failed its check. With La, Al and Y, mean shifts from the blank were 0.165 V off, where predicting no shift gives 0.166, though the three came out in the measured order. From the stack with no layer, which wasn't the check's zero, they were 0.05 V off. The measured values were interpolated or scaled from other doses, and the other elements and quantities are unchecked at this one. No measured shift was compared for Ba. No measured shift was compared for In.", "limits": "There is no silicon channel, gate metal or fixed charge, and the layer was put at the interface by hand. The potentials have no explicit long-range electrostatics. PET-MAD's energies favour large dipoles more than r²SCAN's do, so it probably exaggerates differences between layers. The slab's free faces can set its gap. The melt's height is fixed by an assumed volume for each oxide, which the added thickness mostly repeats.", "note": "This is one small glass. Its step scatters from glass to glass by 0.6 to 1.2 V, depending on the layer, so only the mean of many is a prediction. A state's shares are as the DFT code divides it among the atoms, and another division would give other shares.", "zero_of_the_shifts": "The blank only adds HfO₂ to HfO₂, which should shift nothing, yet its vacuum step lies 0.21 ± 0.05 V from that of the stack with no layer, for an unknown cause. So the zero of these shifts is unsure by about that much, and those from the blank were mostly more negative than the measured ones.", "threshold_shift_of_all_cells_V": {"mean": -0.468, "standard_error": 0.082, "cells": 128, "mean_from_the_stack_with_no_layer": -0.255}, "r2SCAN": {"vacuum_step_hafnia_less_silica_eV": 1.019, "slab_gap_eV": 2.658, "highest_filled_state_shares": {"O": 0.96, "Si": 0.0, "Hf": 0.04, "Ba": 0.0, "In": 0.0}, "lowest_empty_state_shares": {"O": 0.6, "Si": 0.4, "Hf": 0.0, "Ba": 0.0, "In": 0.0}, "threshold_shift_V": -2.348, "largest_force_left_eV_per_angstrom": 0.06, "dopants": {"Ba": {"effective_coordination_number": 6.73, "oxygen_bond_angstrom": 2.781, "share_of_its_oxygens_on_Si": 0.36, "share_of_its_oxygens_on_Hf": 0.71}, "In": {"effective_coordination_number": 4.69, "oxygen_bond_angstrom": 2.136, "share_of_its_oxygens_on_Si": 0.38, "share_of_its_oxygens_on_Hf": 0.62}}, "Si_O_Si_bridges": 43, "oxygens_on_one_Si": 9, "O_O_bonds": 0}, "structure_from_the_learned_potentials": {"cell_angstrom": [10.5, 10.5, 28.0], "elements": "O Si O O Si O O O Si O O O Si Si O O Si O O Si Si Si O O O O O O O Si Si O O Si O Si Si O Si O O O O O O O Si O O Si O Si O Si O Si O O O Si O O O Si O O Si Si O O O O O O Hf O O Hf O Hf O Hf O O Hf O O O O O O Hf O O Hf Hf O O Hf O Hf O O O O O O Hf Hf Hf O Hf O Hf Hf O Hf O O O O Hf O O O Hf Hf O O Hf O O O Hf O O Hf O O O Hf O O O Ba In O O In O O O Ba", "tags": "111010011110011110000000011011011100110100001000111110100110100100001011222122221211212122112121111122112111112221121122112212211222121112221221111111111", "positions_angstrom": [[9.68, 8.082, 12.908], [9.048, 9.423, 12.317], [6.027, 6.219, 9.12], [5.727, 4.44, 7.346], [3.011, 8.172, 11.024], [9.86, 3.636, 5.946], [4.069, 10.345, 7.685], [7.031, 8.816, 15.138], [9.955, 1.692, 11.756], [6.844, 3.773, 9.683], [2.954, 7.315, 12.37], [3.89, 1.062, 5.342], [5.192, 7.603, 6.13], [6.87, 5.114, 13.699], [1.046, 5.023, 10.252], [3.262, 5.708, 9.099], [1.713, 6.175, 9.32], [2.062, 2.992, 5.695], [9.553, 6.292, 6.104], [6.739, 4.906, 8.504], [4.602, 10.347, 6.14], [10.162, 10.208, 6.572], [0.714, 2.523, 7.883], [4.682, 3.587, 5.258], [3.867, 2.398, 7.601], [7.512, 9.586, 12.65], [8.893, 2.892, 17.115], [0.279, 1.008, 5.775], [8.921, 2.384, 8.945], [8.872, 9.003, 9.144], [3.622, 2.554, 5.981], [1.747, 7.654, 10.051], [6.72, 3.504, 13.939], [6.325, 9.446, 13.798], [6.201, 0.14, 6.307], [4.479, 6.776, 8.974], [9.768, 6.582, 13.63], [0.252, 1.247, 10.39], [4.22, 1.172, 8.627], [5.148, 0.864, 9.951], [7.399, 4.626, 5.37], [4.439, 8.884, 5.432], [8.222, 4.952, 7.817], [5.248, 6.187, 5.336], [3.73, 1.629, 12.227], [1.017, 6.368, 7.812], [5.783, 4.693, 5.754], [9.318, 7.638, 8.44], [8.383, 5.725, 13.584], [0.059, 4.582, 11.483], [2.861, 1.226, 9.596], [3.7, 0.746, 10.924], [9.892, 0.316, 12.644], [8.778, 4.847, 6.271], [5.162, 8.444, 13.33], [7.301, 9.563, 6.81], [8.658, 9.953, 6.031], [0.237, 3.07, 12.176], [0.222, 5.685, 12.636], [10.303, 7.266, 7.196], [5.907, 5.615, 12.503], [10.142, 0.188, 8.126], [4.367, 7.405, 7.501], [8.256, 3.203, 10.205], [7.586, 9.566, 8.413], [0.325, 8.695, 6.542], [10.347, 1.604, 8.894], [0.586, 2.57, 6.267], [9.111, 4.489, 10.726], [6.732, 8.081, 6.408], [9.151, 9.273, 10.638], [4.339, 7.89, 10.118], [8.711, 9.5, 20.727], [5.211, 6.777, 20.926], [1.712, 8.252, 22.312], [10.32, 6.821, 15.096], [3.453, 1.856, 22.736], [10.458, 0.415, 21.206], [5.204, 4.248, 20.73], [10.458, 5.664, 21.213], [0.032, 8.28, 18.768], [5.214, 8.251, 22.317], [3.389, 5.523, 19.111], [3.742, 2.146, 15.391], [6.959, 0.413, 21.213], [5.62, 7.601, 17.572], [6.957, 1.853, 22.741], [10.451, 5.58, 18.923], [10.461, 9.547, 22.679], [1.709, 6.777, 20.924], [1.71, 8.082, 16.917], [0.039, 1.683, 17.515], [1.708, 1.528, 20.92], [6.232, 5.979, 14.955], [8.705, 3.0, 22.317], [1.751, 9.382, 18.534], [3.505, 0.222, 19.109], [4.678, 10.346, 16.869], [4.404, 6.515, 13.547], [5.708, 0.428, 14.027], [1.706, 2.999, 22.314], [6.964, 9.547, 22.69], [4.366, 4.948, 16.861], [8.401, 2.104, 11.412], [3.461, 7.107, 22.736], [6.98, 10.239, 18.924], [5.46, 2.42, 17.727], [5.041, 4.13, 18.576], [8.794, 4.341, 18.457], [3.41, 6.798, 17.256], [10.458, 1.852, 22.737], [3.459, 5.664, 21.211], [8.71, 6.778, 20.925], [3.56, 1.531, 17.376], [1.69, 4.203, 18.614], [8.708, 1.53, 20.924], [10.441, 6.909, 17.169], [8.614, 5.715, 16.981], [3.463, 9.549, 22.688], [10.462, 7.105, 22.74], [1.62, 2.934, 16.865], [8.914, 9.583, 18.525], [5.216, 9.498, 20.731], [5.209, 1.526, 20.927], [6.904, 4.959, 18.999], [8.712, 8.251, 22.314], [6.958, 5.663, 21.214], [0.051, 3.042, 18.993], [3.434, 8.211, 18.757], [3.458, 0.414, 21.21], [6.949, 4.295, 22.691], [1.715, 9.498, 20.727], [9.222, 0.264, 16.957], [5.205, 3.001, 22.316], [8.658, 8.146, 17.184], [0.045, 0.315, 19.112], [5.111, 9.394, 18.551], [8.7, 4.25, 20.733], [6.963, 7.103, 22.742], [1.706, 4.248, 20.73], [7.109, 7.172, 16.34], [10.451, 4.295, 22.687], [3.454, 4.298, 22.688], [3.689, 4.533, 13.796], [7.056, 1.328, 16.088], [2.834, 4.125, 15.576], [1.705, 5.525, 16.962], [3.279, 2.956, 18.84], [4.865, 2.575, 13.638], [3.081, 9.769, 11.352], [1.768, 0.372, 17.105], [3.684, 7.166, 15.307], [3.068, 9.681, 14.649]]}, "structure_after_r2SCAN": {"cell_angstrom": [10.5, 10.5, 28.0], "elements": "O Si O O Si O O O Si O O O Si Si O O Si O O Si Si Si O O O O O O O Si Si O O Si O Si Si O Si O O O O O O O Si O O Si O Si O Si O Si O O O Si O O O Si O O Si Si O O O O O O Hf O O Hf O Hf O Hf O O Hf O O O O O O Hf O O Hf Hf O O Hf O Hf O O O O O O Hf Hf Hf O Hf O Hf Hf O Hf O O O O Hf O O O Hf Hf O O Hf O O O Hf O O Hf O O O Hf O O O Ba In O O In O O O Ba", "tags": "111010011110011110000000011011011100110100001000111110100110100100001011222122221211212122112121111122112111112221121122112212211222121112221221111111111", "positions_angstrom": [[9.646, 8.144, 12.809], [9.054, 9.517, 12.285], [6.027, 6.22, 9.105], [5.727, 4.44, 7.346], [3.01, 8.237, 10.98], [9.86, 3.636, 5.946], [4.069, 10.345, 7.685], [6.959, 9.036, 15.036], [9.991, 1.746, 11.756], [6.854, 3.771, 9.673], [2.934, 7.383, 12.311], [3.89, 1.062, 5.342], [5.192, 7.603, 6.13], [6.878, 5.286, 13.62], [1.061, 5.043, 10.229], [3.267, 5.712, 9.091], [1.725, 6.199, 9.318], [2.062, 2.992, 5.695], [9.553, 6.292, 6.104], [6.739, 4.906, 8.504], [4.602, 10.347, 6.14], [10.162, 10.208, 6.572], [0.714, 2.523, 7.883], [4.682, 3.587, 5.258], [3.867, 2.398, 7.601], [7.525, 9.769, 12.567], [8.813, 3.192, 17.045], [0.279, 1.008, 5.775], [8.911, 2.369, 8.932], [8.881, 9.016, 9.14], [3.622, 2.554, 5.981], [1.757, 7.696, 9.995], [6.678, 3.682, 13.848], [6.296, 9.671, 13.684], [6.201, 0.14, 6.307], [4.479, 6.776, 8.974], [9.782, 6.673, 13.568], [0.28, 1.299, 10.386], [4.22, 1.172, 8.627], [5.14, 0.911, 9.951], [7.399, 4.626, 5.37], [4.439, 8.884, 5.432], [8.222, 4.952, 7.817], [5.248, 6.187, 5.336], [3.667, 1.752, 12.171], [1.017, 6.368, 7.812], [5.783, 4.693, 5.754], [9.318, 7.638, 8.44], [8.427, 5.785, 13.504], [0.074, 4.631, 11.47], [2.846, 1.247, 9.559], [3.676, 0.813, 10.911], [9.954, 0.372, 12.634], [8.778, 4.847, 6.271], [5.15, 8.674, 13.159], [7.301, 9.563, 6.81], [8.658, 9.953, 6.031], [0.26, 3.129, 12.174], [0.244, 5.765, 12.583], [10.303, 7.266, 7.196], [5.951, 5.826, 12.414], [10.142, 0.188, 8.126], [4.367, 7.405, 7.501], [8.276, 3.219, 10.195], [7.586, 9.566, 8.413], [0.325, 8.695, 6.542], [10.347, 1.604, 8.894], [0.586, 2.57, 6.267], [9.138, 4.509, 10.681], [6.732, 8.081, 6.408], [9.181, 9.37, 10.602], [4.34, 7.925, 10.08], [8.671, 9.891, 20.607], [5.172, 7.168, 20.806], [1.672, 8.642, 22.192], [10.347, 7.0, 15.002], [3.414, 2.247, 22.616], [10.418, 0.806, 21.086], [5.165, 4.639, 20.609], [10.418, 6.055, 21.093], [0.007, 8.628, 18.64], [5.174, 8.642, 22.196], [3.361, 5.874, 18.984], [3.702, 2.42, 15.298], [6.92, 0.804, 21.093], [5.582, 7.916, 17.483], [6.918, 2.244, 22.621], [10.417, 5.932, 18.802], [10.422, 9.938, 22.559], [1.67, 7.168, 20.804], [1.702, 8.412, 16.8], [-0.008, 2.023, 17.397], [1.668, 1.918, 20.8], [6.275, 6.196, 14.861], [8.666, 3.391, 22.197], [1.718, 9.728, 18.431], [3.477, 0.569, 18.989], [4.641, 10.652, 16.763], [4.454, 6.738, 13.496], [5.701, 0.662, 13.898], [1.666, 3.39, 22.193], [6.925, 9.938, 22.569], [4.348, 5.256, 16.75], [8.434, 2.137, 11.408], [3.421, 7.498, 22.616], [6.951, 10.574, 18.759], [5.422, 2.734, 17.645], [5.009, 4.454, 18.478], [8.755, 4.666, 18.355], [3.387, 7.128, 17.18], [10.418, 2.243, 22.617], [3.42, 6.055, 21.091], [8.671, 7.168, 20.805], [3.53, 1.858, 17.302], [1.65, 4.543, 18.514], [8.668, 1.921, 20.804], [10.415, 7.23, 17.082], [8.61, 6.014, 16.862], [3.424, 9.94, 22.567], [10.423, 7.496, 22.62], [1.569, 3.267, 16.745], [8.882, 9.92, 18.393], [5.177, 9.889, 20.611], [5.17, 1.917, 20.807], [6.863, 5.315, 18.849], [8.673, 8.642, 22.194], [6.919, 6.054, 21.094], [0.011, 3.388, 18.879], [3.394, 8.555, 18.66], [3.419, 0.804, 21.09], [6.909, 4.686, 22.57], [1.676, 9.889, 20.606], [9.221, 0.566, 16.805], [5.166, 3.392, 22.195], [8.611, 8.448, 17.078], [-0.006, 0.672, 18.986], [5.085, 9.716, 18.454], [8.66, 4.641, 20.612], [6.923, 7.494, 22.621], [1.666, 4.639, 20.61], [7.074, 7.431, 16.28], [10.411, 4.686, 22.566], [3.415, 4.689, 22.567], [3.718, 4.76, 13.7], [7.005, 1.606, 16.024], [2.824, 4.428, 15.492], [1.694, 5.855, 16.858], [3.23, 3.299, 18.736], [4.812, 2.772, 13.559], [3.063, 9.834, 11.29], [1.741, 0.702, 16.994], [3.729, 7.45, 15.216], [3.068, 9.96, 14.669]]}, "run_times": ["melt and quench of 2 cells with the learned potential PET-MAD, 64 runs (153 atoms): 2,117 to 4,718 s each on 4 vCPUs (AMD EPYC, Intel Xeon).", "r²SCAN relaxation, 128 runs (153 atoms): 93 to 873 s each on 16 vCPUs (AMD EPYC, Intel Xeon).", "HSE06 single point, 4 runs (153 atoms): 339 to 853 s each on 16 vCPUs (AMD EPYC, Intel Xeon)."]}